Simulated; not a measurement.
{"formula": "Ni2PdTiO6", "space_group": "R3", "property": "spontaneous polarisation and its reversal", "method": {"name": "r²SCAN+U (U = 2.4 eV on Ni and 1.4 eV on Ti), by the Berry phase along a path from a relaxed non-polar structure, at 0 K", "program": "The DFT code, with our own scripts for that structure, the path, the branch and the barrier", "known_error": "In our tests on 22 ferroelectric phases, the polarisation at 0 K was typically 28% from the one measured at finite temperature and usually too high, by half or more in all five with barriers under 5 meV per atom. At worst it was 6.6 times the measured one in SrBi₂Ta₂O₉ and 3.5 times in Sn₂P₂S₆, or 1.9 and 2.3 times other published values, which we took up only after seeing those misses. No measurement tests the barrier or the field."}, "notes": ["The polarisation is the change from the reference, a non-polar structure halfway to the reversed crystal, on the one branch that the Berry phase follows over 10 points of a path from there to the crystal, which are interpolated and not relaxed. It is the charge that this route carries, and one that moves other atoms, or turns whole molecules, can give another size or the opposite sign.", "The reference was relaxed with its symmetry held, and is given with its own axes, origin and order of sites.", "The shifts of the crystal's sites run from the reference to the crystal, and are measured from the mean of the O atoms.", "The ideal field comes from the path's steepest slope of the energy against the polarisation, with the whole crystal turning over at once. Real crystals switch at far lower fields, by moving the walls between domains, if they don't break down first.", "Of six far references that were found, DFT was given only the two that a learned potential, PET-OMat, chose after relaxing each itself. No value here is the potential's.", "References were sought only in the crystal's primitive cell. An antipolar order that needs a larger cell wasn't tried, and could lie far lower, even below the crystal.", "The remaining notes are on the crystal's structure and ground state.", "In our tests on oxides of divalent Mn or Ni, the gap in r²SCAN with a U was mostly too narrow, by up to 1.8 eV.", "r²SCAN+U can choose the wrong magnetic order, or give one to a crystal that really has none."], "caution": "Some of these results are doubtful; see the notes after them.", "structure": {"cell": {"a": 5.054, "c": 13.764}, "sites": [["Ni", "3a", 0, 0, 0], ["Ni", "3a", 0, 0, 0.4931], ["Pd", "3a", 0, 0, 0.6936], ["Ti", "3a", 0, 0, 0.2019], ["O", "9b", 0.0315, 0.6852, 0.2658], ["O", "9b", 0.037, 0.3549, 0.7672]], "relaxed_in": "r²SCAN+U (U = 2.4 eV on Ni and 1.4 eV on Ti)", "starting_structure": "a calculated one from the Alexandria database"}, "values": {"spontaneous_polarisation_μC_per_cm2": 90.1, "switching_barrier_upper_bound_meV_per_atom": 159, "polar_well_depth_upper_bound_meV_per_atom": 56.3, "ideal_switching_field_upper_bound_MV_per_cm": 87.2, "its_components_along_the_axes_μC_per_cm2": {"c": 90.1}, "quanta_between_branches_μC_per_cm2": {"c": 217}, "shifts_along_the_polarisation_Å": {"Ni1": 0.14, "Ni2": 1.6, "Pd": 0.14, "Ti": 0.26, "O1": -0.07, "O2": 0.07}, "reference_band_gap_eV": 1.03, "reference_energy_above_the_crystal_meV_per_atom": 56.3, "reference_structure": {"space_group": "R-3", "cell": {"a": 5.121, "c": 13.74}, "sites": [["Ni", "6c", 0, 0, 0.3065], ["Pd", "3a", 0, 0, 0], ["Ti", "3b", 0, 0, 0.5], ["O", "18f", 0.0169, 0.3744, 0.2547]]}}, "ground_state": {"method": "r²SCAN+U", "program": "dft", "energy_above_hull_meV_per_atom": 53, "magnetic_order": "ferrimagnetic"}, "notes_on_the_results": {"notes": ["Those differ slightly, which adds to the error of any difference between the runs, and can by itself fail a check.", "The path has a hump, 44% of the way from the crystal to the reference. It may be far smaller or absent on a better path, and another route could be easier. Without the hump, the barrier would be the reference's own height.", "The path has a gap at every point that was calculated.", "Another reference, in space group R32, lies 352 meV per atom above the crystal. Its unrelaxed path's barrier is 352 meV per atom. By that route the polarisation would be 127 μC/cm² along −c, since other atoms end in other places, and so more or less charge is carried across the crystal.", "The search went on to far references, which take a large shear, or a shift of over 1.2 Å for some atom or 0.56 Å as a root mean square. Their paths' values are printed only for comparison, since a real crystal may well not switch by so long a route.", "A far one, in space group C2/m, lies 342 meV per atom above the crystal. Its unrelaxed path's barrier is 425 meV per atom, and it carries 17.7 μC/cm².", "A far one, in space group R-3m, lies 426 meV per atom above the crystal. It gives no polarisation, since a point on the way to it couldn't be calculated.", "The remaining notes are on the crystal's structure and ground state.", "Its opposed Ni moments are equal, as in an antiferromagnet, and it counts as ferrimagnetic only because no symmetry relates their sites."]}, "run_times": {"this_property": ["r²SCAN+U relaxation, 7 runs (10 atoms, spin-polarised): from 12 s (108 k-points, 7 steps) to 37 s (392 k-points, 2 steps) on 16 vCPUs (AMD EPYC), summing to 2.7 min.", "r²SCAN+U single point (10 atoms, 432 k-points, spin-polarised): 12 s on 16 vCPUs (AMD EPYC).", "r²SCAN+U single point, 2 runs (10 atoms, 7×7×7 k-mesh, spin-polarised): 21 to 23 s each on 4 vCPUs (AMD EPYC).", "r²SCAN+U single point with band energies, 10 runs (10 atoms, spin-polarised): from 9 s (432 k-points, bands at 15 k-points) to 45 s (392 k-points, bands at 656 k-points) on 16 vCPUs (AMD EPYC), summing to 3.5 min.", "r²SCAN+U single point with band energies (10 atoms, 7×7×7 k-mesh, bands at 8 k-points, spin-polarised): 25 s on 4 vCPUs (AMD EPYC).", "r²SCAN+U single point with Berry-phase polarisation, 24 runs (10 atoms, 7×7×7 k-mesh, spin-polarised): 27 to 47 s each on 4 vCPUs (AMD EPYC), summing to 14 min.", "r²SCAN+U single point with Berry-phase polarisation, 9 runs (10 atoms, 7×7×7 k-mesh, spin-polarised): 26 to 39 s each on 16 vCPUs (AMD EPYC), summing to 4.9 min.", "The learned potential PET-OMat, screening of polarisation-switching paths (10 atoms, 6 paths): 30 s on 4 vCPUs (AMD EPYC).", "r²SCAN+U relaxation (10 atoms, 108 k-points, spin-polarised, 27 steps): 7.2 min on 4 vCPUs (AMD EPYC).", "r²SCAN+U single point with Berry-phase polarisation, stopped by an error, 2 runs (10 atoms, 7×7×7 k-mesh, spin-polarised): 34 to 35 s each on 16 vCPUs (AMD EPYC).", "Together these used 4.8 vCPU-hours."]}}